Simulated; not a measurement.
{"formula": "Sn2MoO6", "space_group": "P4_2/mnm", "property": "shifts of the vibrations at Γ with pressure", "method": {"name": "harmonic modes at Γ, from force constants by displacements in r²SCAN+U, in cells with 2% less and more volume, with the shape and atoms relaxed, in the same magnetic order", "program": "The DFT code, with our own scripts for the modes and their slopes", "known_error": "We haven't tested a magnet's slopes against measurement, but in 14 insulators without moments, half of 62 measured slopes, all under 10 cm⁻¹ per GPa, were met within 0.4."}, "notes": ["A Grüneisen parameter is −d ln ν/d ln V, and a slope is that times the frequency over the bulk modulus, both at zero pressure and 0 K.", "A line whose frequency is imaginary or zero is given no shift.", "In our tests, two codes' Grüneisen parameters differed by up to 0.15 for lines above 170 cm⁻¹, and mostly by up to 0.4 for those from 90 to 150, and none under 90 was compared. For a line near 90 cm⁻¹ that pressure softens fast, they were −5.9 and −4.4.", "Polar modes are taken at their transverse frequencies.", "The magnetic order lowers the symmetry, and so splits some lines. Their means are given.", "A negative frequency is an imaginary one.", "The values leave out spin–orbit coupling.", "The remaining notes are on the crystal's structure and ground state.", "The gap in r²SCAN+U may be too narrow, but a U on Mo or W can also open a gap in a crystal that is really a metal.", "r²SCAN+U can choose the wrong magnetic order, or give one to a crystal that really has none."], "caution": "Some of these results are doubtful; see the notes after them.", "values": {"highest_mode_slope_cm-1_per_GPa": null, "highest_mode_gruneisen_parameter": null, "least_gruneisen_parameter_of_modes_from_50_cm-1": null, "modes": [{"frequency_cm-1": -228, "symmetry": "Eg", "allowed_in": "Raman", "gruneisen_parameter": null, "slope_cm-1_per_GPa": null, "kinetic_energy_and_motion": "O 86%; stretches Mo–O"}, {"frequency_cm-1": 129, "symmetry": "B1g", "allowed_in": "Raman", "gruneisen_parameter": null, "slope_cm-1_per_GPa": null, "kinetic_energy_and_motion": "O 100%"}, {"frequency_cm-1": 131, "symmetry": "Eu", "allowed_in": "infrared", "gruneisen_parameter": null, "slope_cm-1_per_GPa": null, "kinetic_energy_and_motion": "Mo 51%, Sn 41%"}, {"frequency_cm-1": 141, "symmetry": "Eg", "allowed_in": "Raman", "gruneisen_parameter": null, "slope_cm-1_per_GPa": null, "kinetic_energy_and_motion": "Sn 84%, O 16%"}, {"frequency_cm-1": 162, "symmetry": "B1u", "allowed_in": "neither Raman nor infrared", "gruneisen_parameter": null, "slope_cm-1_per_GPa": null, "kinetic_energy_and_motion": "Sn 74%, Mo 20%"}, {"frequency_cm-1": 213, "symmetry": "Eg", "allowed_in": "Raman", "gruneisen_parameter": null, "slope_cm-1_per_GPa": null, "kinetic_energy_and_motion": "Sn 79%, O 21%"}, {"frequency_cm-1": 226, "symmetry": "Eu", "allowed_in": "infrared", "gruneisen_parameter": null, "slope_cm-1_per_GPa": null, "kinetic_energy_and_motion": "O 47%, Sn 30%, Mo 23%"}, {"frequency_cm-1": 230, "symmetry": "A1u", "allowed_in": "neither Raman nor infrared", "gruneisen_parameter": null, "slope_cm-1_per_GPa": null, "kinetic_energy_and_motion": "O 100%"}, {"frequency_cm-1": 231, "symmetry": "A2g", "allowed_in": "neither Raman nor infrared", "gruneisen_parameter": null, "slope_cm-1_per_GPa": null, "kinetic_energy_and_motion": "O 100%"}, {"frequency_cm-1": 240, "symmetry": "B2g", "allowed_in": "Raman", "gruneisen_parameter": null, "slope_cm-1_per_GPa": null, "kinetic_energy_and_motion": "Sn 87%"}, {"frequency_cm-1": 258, "symmetry": "B1u", "allowed_in": "neither Raman nor infrared", "gruneisen_parameter": null, "slope_cm-1_per_GPa": null, "kinetic_energy_and_motion": "Mo 64%, O 18%, Sn 18%"}, {"frequency_cm-1": 264, "symmetry": "Eu", "allowed_in": "infrared", "gruneisen_parameter": null, "slope_cm-1_per_GPa": null, "kinetic_energy_and_motion": "O 45%, Mo 45%"}, {"frequency_cm-1": 268, "symmetry": "A1g", "allowed_in": "Raman", "gruneisen_parameter": null, "slope_cm-1_per_GPa": null, "kinetic_energy_and_motion": "Sn 99%"}, {"frequency_cm-1": 282, "symmetry": "Eg", "allowed_in": "Raman", "gruneisen_parameter": null, "slope_cm-1_per_GPa": null, "kinetic_energy_and_motion": "O 85%, Sn 15%"}, {"frequency_cm-1": 284, "symmetry": "Eu", "allowed_in": "infrared", "gruneisen_parameter": null, "slope_cm-1_per_GPa": null, "kinetic_energy_and_motion": "O 78%"}, {"frequency_cm-1": 301, "symmetry": "Eu", "allowed_in": "infrared", "gruneisen_parameter": null, "slope_cm-1_per_GPa": null, "kinetic_energy_and_motion": "Sn 49%, Mo 37%"}, {"frequency_cm-1": 302, "symmetry": "A2u", "allowed_in": "infrared", "gruneisen_parameter": null, "slope_cm-1_per_GPa": null, "kinetic_energy_and_motion": "Mo 62%, Sn 35%"}, {"frequency_cm-1": 340, "symmetry": "B1g", "allowed_in": "Raman", "gruneisen_parameter": null, "slope_cm-1_per_GPa": null, "kinetic_energy_and_motion": "O 100%"}, {"frequency_cm-1": 342, "symmetry": "B2u", "allowed_in": "neither Raman nor infrared", "gruneisen_parameter": null, "slope_cm-1_per_GPa": null, "kinetic_energy_and_motion": "O 100%"}, {"frequency_cm-1": 380, "symmetry": "A2g", "allowed_in": "neither Raman nor infrared", "gruneisen_parameter": null, "slope_cm-1_per_GPa": null, "kinetic_energy_and_motion": "O 100%"}, {"frequency_cm-1": 441, "symmetry": "A2u", "allowed_in": "infrared", "gruneisen_parameter": null, "slope_cm-1_per_GPa": null, "kinetic_energy_and_motion": "O 77%, Mo 15%; stretches Mo–O and Sn–O"}, {"frequency_cm-1": 477, "symmetry": "Eu", "allowed_in": "infrared", "gruneisen_parameter": null, "slope_cm-1_per_GPa": null, "kinetic_energy_and_motion": "O 97%; stretches Mo–O and Sn–O"}, {"frequency_cm-1": 486, "symmetry": "Eu", "allowed_in": "infrared", "gruneisen_parameter": null, "slope_cm-1_per_GPa": null, "kinetic_energy_and_motion": "O 95%; stretches Mo–O and Sn–O"}, {"frequency_cm-1": 494, "symmetry": "Eg", "allowed_in": "Raman", "gruneisen_parameter": null, "slope_cm-1_per_GPa": null, "kinetic_energy_and_motion": "O 99%; stretches Sn–O"}, {"frequency_cm-1": 521, "symmetry": "B1u", "allowed_in": "neither Raman nor infrared", "gruneisen_parameter": null, "slope_cm-1_per_GPa": null, "kinetic_energy_and_motion": "O 96%; stretches Sn–O"}, {"frequency_cm-1": 543, "symmetry": "A2u", "allowed_in": "infrared", "gruneisen_parameter": null, "slope_cm-1_per_GPa": null, "kinetic_energy_and_motion": "O 98%; stretches Sn–O"}, {"frequency_cm-1": 563, "symmetry": "Eg", "allowed_in": "Raman", "gruneisen_parameter": null, "slope_cm-1_per_GPa": null, "kinetic_energy_and_motion": "O 94%; stretches Sn–O"}, {"frequency_cm-1": 579, "symmetry": "A1g", "allowed_in": "Raman", "gruneisen_parameter": null, "slope_cm-1_per_GPa": null, "kinetic_energy_and_motion": "O 99%; stretches Sn–O"}, {"frequency_cm-1": 616, "symmetry": "B1u", "allowed_in": "neither Raman nor infrared", "gruneisen_parameter": null, "slope_cm-1_per_GPa": null, "kinetic_energy_and_motion": "O 94%; stretches Sn–O"}, {"frequency_cm-1": 617, "symmetry": "A1g", "allowed_in": "Raman", "gruneisen_parameter": null, "slope_cm-1_per_GPa": null, "kinetic_energy_and_motion": "O 100%; stretches Sn–O and Mo–O"}, {"frequency_cm-1": 619, "symmetry": "Eu", "allowed_in": "infrared", "gruneisen_parameter": null, "slope_cm-1_per_GPa": null, "kinetic_energy_and_motion": "O 92%; stretches Sn–O"}, {"frequency_cm-1": 626, "symmetry": "B2g", "allowed_in": "Raman", "gruneisen_parameter": null, "slope_cm-1_per_GPa": null, "kinetic_energy_and_motion": "O 93%; stretches Mo–O and Sn–O"}, {"frequency_cm-1": 665, "symmetry": "B2g", "allowed_in": "Raman", "gruneisen_parameter": null, "slope_cm-1_per_GPa": null, "kinetic_energy_and_motion": "O 95%; stretches Sn–O"}, {"frequency_cm-1": 669, "symmetry": "B1u", "allowed_in": "neither Raman nor infrared", "gruneisen_parameter": null, "slope_cm-1_per_GPa": null, "kinetic_energy_and_motion": "O 86%; stretches Sn–O and Mo–O"}, {"frequency_cm-1": 712, "symmetry": "A2u", "allowed_in": "infrared", "gruneisen_parameter": null, "slope_cm-1_per_GPa": null, "kinetic_energy_and_motion": "O 99%; stretches Sn–O"}, {"frequency_cm-1": 731, "symmetry": "A1g", "allowed_in": "Raman", "gruneisen_parameter": null, "slope_cm-1_per_GPa": null, "kinetic_energy_and_motion": "O 100%; stretches Sn–O and Mo–O"}, {"frequency_cm-1": 764, "symmetry": "B2g", "allowed_in": "Raman", "gruneisen_parameter": null, "slope_cm-1_per_GPa": null, "kinetic_energy_and_motion": "O 100%; stretches Sn–O"}], "bulk_modulus_GPa": 219, "percent_change_of_axes_for_1_percent_of_volume": {"a": 0.4, "c": 0.21}}, "structure": {"cell": {"a": 4.725, "c": 9.626}, "sites": [["Sn", "4e", 0, 0, 0.3329], ["Mo", "2a", 0, 0, 0], ["O", "4f", 0.3011, 0.3011, 0], ["O", "8j", 0.3061, 0.3061, 0.3344]], "relaxed_in": "r²SCAN+U (U = 2.7 eV on Mo)", "starting_structure": "a calculated one from the Alexandria database"}, "ground_state": {"method": "r²SCAN+U", "program": "dft", "energy_above_hull_meV_per_atom": 17, "magnetic_order": "antiferromagnetic"}, "notes_on_the_results": {"notes": ["An imaginary frequency means that in r²SCAN+U the crystal would distort along that vibration. Moving the atoms along the vibration at 228i cm⁻¹ would lower the space group to P2_1/c or C2/m, or further, depending on how its components are combined.", "No shift counts as a value, since the structure is unstable as calculated.", "Its harmonic spectrum, by frozen waves, has a mode of 230i cm⁻¹ at Γ, so the crystal may distort at 0 K, and all of this is for the undistorted structure."]}, "run_times": {"this_property": ["r²SCAN+U relaxation in a fixed cell, 6 runs (36 atoms, 90 k-points, spin-polarised): from 44 s (2 steps) to 96 s (4 steps) on 16 vCPUs (AMD EPYC), summing to 6.7 min.", "r²SCAN+U finite-difference Γ-point phonons with their ground state, 3 runs (36 atoms, 32 k-points, spin-polarised): 16 to 18 min each on 16 vCPUs (AMD EPYC), summing to 50 min.", "Together these used 15 vCPU-hours."]}}